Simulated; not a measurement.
{"formula": "Pu2BrCl3", "space_group": "C2/m", "property": "effective masses", "method": {"name": "r²SCAN+rVV10 without spin–orbit coupling or phonons, as the bare bands' conductivity masses, averaged over each edge's carriers at 300 K", "program": "The DFT code and BoltzTraP2 26.3.1", "known_error": "Our tests don't cover masses that fail their checks, or that are from a gap under 0.1 eV."}, "notes": ["Values are capped at 50 mₑ. A heavier mass is only rough, and the interpolation's noise can make it far too light.", "In reality an actinide's 5f bands are much changed by spin–orbit coupling and by correlation, which are left out, so the figures for any edge that is made of them are only a rough guide.", "The remaining notes are on the crystal's structure and ground state.", "A partly filled 5f shell has several states in r²SCAN, and a calculation can end in one that is up to 0.1 eV per atom above the lowest, with another gap and another ranking of the magnetic orders. In our tests, r²SCAN's volumes for metals with moments on plutonium ran from 6% too small to 10% too large. In our tests, r²SCAN put plutonium's dihalides, Pu₂Cl₅ and Pu₂Br₅ 50 to 150 meV per atom below mixtures of the metal and the trihalide. That is doubtful, since a study of the phase diagram of Pu and PuCl₃ found no lower chloride (Los Alamos report LADC-5728).", "The ground state's moments on plutonium are the spins alone, without the orbital moments that spin–orbit coupling brings. The real moments on plutonium, and their order, may be quite different, and in many such metals they vanish.", "r²SCAN puts the filled 5f levels of plutonium too high and the empty ones too low, so the real gap may be much wider than r²SCAN's, as it was by 1.5 to 2 eV in our tests of three dioxides.", "r²SCAN+rVV10 can choose the wrong magnetic order, or give one to a crystal that really has none."], "caution": "Some of these results are doubtful; see the notes after them.", "values": {"electron_mass_mₑ": null, "hole_mass_mₑ": null}, "structure": {"cell": {"a": 17.108, "b": 4.055, "c": 12.388, "beta": 124.64}, "sites": [["Pu", "4i", 0.1116, 0, 0.4254], ["Pu", "4i", 0.3464, 0, 0.1141], ["Br", "4i", 0.0957, 0, 0.6695], ["Cl", "4i", 0.1593, 0, 0.0511], ["Cl", "4i", 0.2675, 0, 0.3997], ["Cl", "4i", 0.4522, 0, 0.7675]], "relaxed_in": "r²SCAN+rVV10", "starting_structure": "a calculated one from the Alexandria database"}, "ground_state": {"method": "r²SCAN+rVV10", "program": "dft", "energy_above_hull_meV_per_atom": 97, "magnetic_order": "ferromagnetic", "kind_of_order_is_decided_in_this_method": false}, "notes_on_the_results": {"notes": ["Carrier masses, by BoltzTraP2 on the DFT code's bands in r²SCAN+rVV10 without spin–orbit coupling, whose gap is 0.09 eV. They are averaged over the carriers in all of a band edge's valleys at 300 K, with one relaxation time. Below, k is in the reciprocal axes of the conventional cell. The figures in these notes are only a guide, and aren't given as values.", "Electrons, whose edge lies at the zone-boundary point k = (0.5, 0.5, 0): 4.94 mₑ along b, 5.18 at 16° from the normal to the bc plane and 58 at 16° from c, with a harmonic mean of 7.27. Their density-of-states mass, that of one band with both spins which would hold as many carriers as all their valleys do, is 7.63 mₑ. At the edge's own wavevector, the next band of its spin lies 0.03 eV higher. Among the states within 0.1 eV of the edge, that vertical distance falls to zero. The other spin's edge lies about 0.82 eV higher.", "Holes, whose edge lies at a point near k = (0.46, 0, 0.22): 7.33 mₑ along b, 9.49 at 18° from [101] and 45.2 at 3° from [10−1], with a harmonic mean of 11.4. Their density-of-states mass, that of one band with both spins which would hold as many carriers as all their valleys do, is 5.60 mₑ. At the edge's own wavevector, the next band of its spin lies 0.10 eV lower. Among the states within 0.1 eV of the edge, that vertical distance falls to zero. The other spin's edge lies about 4.47 eV lower.", "With a gap under 0.1 eV the masses are unsure, since a slight error in the levels could close it, or change a light mass greatly.", "The remaining notes are on the crystal's structure and ground state.", "The magnetic order is undecided, since the lowest states are too close to rank with confidence."]}, "run_times": {"this_property": ["r²SCAN+rVV10 single point with band energies, 6 runs (12 atoms, 300 k-points, spin-polarised): from 2.6 min (bands at 2 k-points) to 5.7 min (bands at 320 k-points) on 16 vCPUs (Intel Xeon), summing to 22 min.", "BoltzTraP2, band interpolation and Boltzmann transport (12 atoms, 13 bands, 566 irreducible k-points): 8 s on 4 vCPUs (Intel Xeon).", "Together these used 6.0 vCPU-hours."]}}